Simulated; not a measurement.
{"formula": "Ag2In2GeSe6", "space_group": "Cc", "property": "relaxed structure and ground state", "method": {"name": "PBEsol", "program": "VASP 6.6.1", "in_general": "The crystal is relaxed with density functional theory in VASP, a plane-wave PAW code, using PBEsol, a GGA functional, with spin. DFT starts from a learned potential's guess (PET-MAD or PET-OMat) where that lies near the starting structure, and from the starting structure too where the guess goes far. A few collinear magnetic orders are tried wherever a moment survives, and the relaxation keeps the starting symmetry unless such an order lowers it. All this is at 0 K, for perfectly ordered crystals, without zero-point energy, spin–orbit coupling, a Hubbard U or long-range dispersion forces. VASP gives the energies, forces and stresses, and our own optimiser moves the atoms and the cell, with the stress corrected for the finite cutoff."}, "values": {"volume_Å3_per_atom": 25.57, "density_g_per_cm3": 5.86, "formation_energy_eV_per_atom": -0.324, "band_gap_eV": 0.27, "least_direct_gap_eV": 0.27, "magnetic_order": "none"}, "structure": {"cell": {"a": 12.66, "b": 7.508, "c": 12.596, "beta": 109.98}, "sites": [["Ag", "4a", 0, 0.0922, 0], ["Ag", "4a", 0.2123, 0.283, 0.6788], ["In", "4a", 0.0288, 0.4002, 0.3174], ["In", "4a", 0.3455, 0.0649, 0.0148], ["Ge", "4a", 0.2783, 0.2364, 0.2537], ["Se", "4a", 0.0208, 0.2561, 0.5042], ["Se", "4a", 0.1964, 0.0075, 0.8117], ["Se", "4a", 0.1955, 0.2658, 0.0575], ["Se", "4a", 0.2382, 0.4873, 0.346], ["Se", "4a", 0.3967, 0.2372, 0.6257], ["Se", "4a", 0.4735, 0.2421, 0.2974]], "relaxed_in": "PBEsol", "starting_structure": "a measured one from the Crystallography Open Database", "before_relaxation": {"space_group": "Cc", "cell": {"a": 12.692, "b": 7.492, "c": 12.644, "beta": 109.5}, "sites": [["Ag", "4a", 0, 0.089, 0], ["Ag", "4a", 0.2027, 0.2947, 0.6597], ["In", "4a", 0.0205, 0.408, 0.3071], ["In", "4a", 0.3399, 0.0632, 0.0055], ["Ge", "4a", 0.2725, 0.2355, 0.2483], ["Se", "4a", 0.0091, 0.2639, 0.4894], ["Se", "4a", 0.1941, 0.0089, 0.8058], ["Se", "4a", 0.1966, 0.2661, 0.0553], ["Se", "4a", 0.2254, 0.4864, 0.3328], ["Se", "4a", 0.3925, 0.23, 0.62], ["Se", "4a", 0.4647, 0.2465, 0.294]]}}, "measured": ["Measured at an unlisted temperature: a = 12.692 Å, b = 7.492 Å, c = 12.644 Å and β = 109.50° (Krykhovets et al., Journal of Alloys and Compounds, 1999; COD 1509808). The relaxed volume is 0.7% smaller. In the measured cell, the relaxed fractional coordinates put every atom within 0.16 Å of its measured place."], "notes_on_the_results": {"notes": ["Relaxed Ag₂In₂GeSe₆: space group Cc, 22 atoms in the primitive cell, 25.57 Å³ per atom, 5.86 g/cm³", "Neighbours: Ag1 has 5 Se (4 at 2.63 to 2.75 and 1 at 3.27 Å) [distorted AgSe₅ trigonal bipyramid]. Ag2 has 4 Se at 2.65 to 2.71 Å [AgSe₄, with angles of 91 to 122°]. In1 and In2 have 4 Se at 2.62 to 2.65 Å [InSe₄, with angles of 88 to 121°]. Ge has 4 Se (3 at 2.34 and 1 at 2.36 Å) [GeSe₄ tetrahedron, angles 105 to 119°]. Se1 and Se5 have 2 In at 2.62 to 2.64 Å and 2 Ag at 2.63 to 2.70 Å. Se2, Se3 and Se6 have 1 Ge at 2.34 Å, 1 In at 2.62 to 2.65 Å and 1 Ag at 2.67 to 2.75 Å. Se4 has 1 Ge at 2.36 Å, 1 In at 2.63 Å and 2 Ag at 2.65 and 3.27 Å. The shortest In–Ge distance is 3.63 Å, Ag–Ge 3.63 Å and In–In 3.92 Å.", "Formation energy: −0.324 eV per atom, from fcc Ag (space group Fm-3m), tetragonal In (space group I4/mmm), Ge (space group Fd-3m) and trigonal Se (space group P3_121).", "Magnetism: no moments survive from a start with parallel spins.", "Band gap (PBEsol): 0.27 eV, direct, at Γ."]}, "run_times": {"this_calculation": ["The learned potential PET-MAD, first guess at the structure, which DFT may not use (22 atoms): 12 s on 4 vCPUs (Intel Xeon).", "VASP, PBEsol single point, 2 runs (22 atoms): 2.1 min (32 k-points) and 3.6 min (15 k-points, spin-polarised, light settings) on 32 vCPUs.", "The learned potential PET-OMat, finite-difference Hessian to precondition DFT's relaxation (22 atoms): 12 s on 4 vCPUs (Intel Xeon).", "VASP, PBEsol relaxation (22 atoms, 18 k-points, 4 steps): 4.3 min on 32 vCPUs (Intel Xeon).", "VASP, PBEsol single point with band energies (22 atoms, 32 k-points, bands at 95 k-points): 28 min on 32 vCPUs (AMD EPYC).", "Together these used 20 vCPU-hours."]}}